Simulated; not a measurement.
{"material": "amorphous SiO₂/largely crystalline HfO₂ with an oxide layer of 75% Y and 25% Ti", "family": "dipole layers between amorphous silica and largely crystalline hafnia", "design": {"dopant": "Ti", "codopant": "Y", "share": 75}, "added_cations_1e14_per_cm2": {"Ti": 1.81, "Y": 5.44}, "method": "Learned potentials made this structure. NEP89 quenched the two films, and PET-MAD relaxed them, and then, with every mass set to 25 u, melted the middle of the stack at 5000 K, held it at 3200 K for 4.5 ps, cooled it to 1400 K in 9 ps and then to 100 K, and relaxed it. r²SCAN at 500 eV (PAW, Γ point, dipole correction) then relaxed it for up to 12 steps, towards 0.12 eV/Å. Atoms tagged 0 stayed where the potentials put them, and those tagged 2 moved as one body. The undoped stacks' and crystalline oxides' values were calculated beforehand in the DFT code, with the same PAW files. A threshold shift is the vacuum step of a blank, which is the same stack with a layer of HfO₂, less this stack's.", "check_against_measurements": "This method missed its check: for six elements, differences between mean shifts were 0.32 V off, where 0.25 was allowed and predicting no change gives 0.44. That supports a large change's direction, and not its size. The other quantities are unchecked. Measured with Ti alone, in other stacks: about +0.25 V for 1 nm of its oxide (Maeng et al., Applied Physics Letters 96, 082905, 2010). Measured with Y alone, in other stacks: −0.14 V for 0.1 nm of its oxide, and −0.22 V for 0.7 nm (Zheng et al., IEEE Transactions on Electron Devices, 2022).", "limits": "There is no silicon channel, gate metal or fixed charge, and the layer was put at the interface by hand. The potentials have no explicit long-range electrostatics. PET-MAD's energies favour large dipoles more than r²SCAN's do, so it probably exaggerates differences between layers. The slab's free faces can set its gap. The melt's height is fixed by an assumed volume for each oxide, which the added thickness mostly repeats.", "note": "This is one small glass. Its step scatters from glass to glass by 0.6 to 1.2 V, depending on the layer, so only the mean of many is a prediction. A state's shares are as the DFT code divides it among the atoms, and another division would give other shares.", "zero_of_the_shifts": "The blank only adds HfO₂ to HfO₂, which should shift nothing, yet its vacuum step lies 0.26 ± 0.05 V from that of the stack with no layer, for an unknown cause. So the zero of these shifts is unsure by about that much, and those from the blank were mostly more negative than the measured ones. This layer's mean shift is negative from the blank and positive from the stack with no layer, so the calculation doesn't show which way it moves a threshold.", "threshold_shift_of_all_cells_V": {"mean": -0.217, "standard_error": 0.07, "cells": 128, "mean_from_the_stack_with_no_layer": 0.047}, "r2SCAN": {"vacuum_step_hafnia_less_silica_eV": -1.236, "slab_gap_eV": 3.778, "highest_filled_state_shares": {"O": 0.95, "Si": 0.0, "Hf": 0.05, "Y": 0.0, "Ti": 0.0}, "lowest_empty_state_shares": {"O": 0.22, "Si": 0.01, "Hf": 0.0, "Y": 0.03, "Ti": 0.73}, "threshold_shift_V": -0.466, "largest_force_left_eV_per_angstrom": 0.32, "dopants": {"Ti": {"effective_coordination_number": 4.25, "oxygen_bond_angstrom": 1.856, "share_of_its_oxygens_on_Si": 0.44, "share_of_its_oxygens_on_Hf": 0.44}, "Y": {"effective_coordination_number": 5.45, "oxygen_bond_angstrom": 2.285, "share_of_its_oxygens_on_Si": 0.62, "share_of_its_oxygens_on_Hf": 0.38}}, "Si_O_Si_bridges": 39, "oxygens_on_one_Si": 18, "O_O_bonds": 0}, "structure_from_the_learned_potentials": {"cell_angstrom": [10.5, 10.5, 29.0], "elements": "O O O O O Si Si Si Si O Si Si O O O O O O O O Si Si O O Si Si O O O O Si O O Si Si O O Si O O Si Si Si Si O Si O O O O O O Si Si O O O Si O O O O O Si O O O O O Si O O Hf O Hf Hf Hf Hf O O O O O O O O O O O Hf O O O O O O O O O O O O O O Hf Hf Hf O O O O O Hf Hf Hf O O O O O Hf Hf Hf Hf Hf Hf O Hf O Hf Hf O O O O O Hf Hf O O Hf O O O O O Y Y Y O Y O Ti O O O O O O O Y Y Ti O O", "tags": "011010011110010011100101011000111100001111111011100001110000000000111001221111211121211221222121121212211212212121211212122122221122111121222112111111111111111111111", "positions_angstrom": [[1.5, 6.109, 8.56], [8.119, 9.659, 12.042], [10.054, 6.733, 12.727], [9.453, 1.032, 5.233], [1.947, 6.603, 11.697], [4.208, 8.184, 6.238], [9.647, 2.476, 6.028], [8.094, 1.421, 15.843], [0.571, 7.468, 11.741], [4.442, 10.207, 11.157], [8.159, 4.557, 9.419], [3.072, 6.487, 8.427], [7.533, 4.379, 7.93], [5.181, 0.48, 13.571], [8.498, 3.562, 5.615], [2.8, 2.696, 7.552], [2.175, 1.515, 9.81], [8.904, 4.049, 12.447], [6.91, 5.331, 13.472], [9.347, 2.106, 7.591], [7.524, 4.675, 6.343], [9.478, 2.951, 11.383], [7.769, 8.031, 7.672], [1.539, 0.992, 12.341], [6.704, 9.218, 7.702], [0.019, 6.655, 8.889], [7.186, 5.037, 10.674], [3.265, 4.152, 5.468], [8.193, 6.123, 5.959], [9.105, 8.671, 5.432], [1.839, 2.13, 11.266], [4.33, 3.402, 14.039], [9.166, 0.294, 9.709], [8.181, 0.382, 10.991], [9.963, 10.041, 5.745], [0.976, 9.902, 5.225], [5.645, 8.907, 6.517], [2.952, 1.328, 8.417], [6.678, 0.76, 10.49], [0.545, 3.112, 11.176], [7.266, 4.423, 12.218], [3.545, 6.667, 11.498], [4.814, 8.284, 15.635], [3.315, 4.133, 12.938], [8.686, 3.122, 9.982], [2.338, 2.895, 5.996], [8.202, 6.468, 15.645], [3.764, 6.659, 9.889], [9.458, 5.492, 9.259], [3.351, 7.867, 7.591], [0.69, 3.065, 5.864], [9.98, 10.101, 7.367], [4.397, 5.188, 6.106], [5.31, 0.033, 9.866], [5.921, 9.19, 9.141], [4.139, 5.334, 12.226], [5.934, 4.643, 5.903], [2.359, 10.478, 5.84], [3.961, 5.355, 7.675], [3.424, 9.337, 5.418], [2.252, 0.192, 7.472], [2.692, 1.472, 5.246], [4.458, 0.77, 8.681], [8.807, 7.499, 6.565], [10.143, 7.243, 7.428], [4.354, 6.725, 5.491], [0.059, 7.63, 10.175], [3.067, 3.05, 11.755], [9.039, 1.468, 11.91], [9.003, 0.622, 8.148], [7.481, 0.161, 7.719], [0.98, 8.925, 12.307], [3.917, 5.076, 23.346], [5.067, 3.325, 23.771], [8.319, 8.608, 19.596], [5.397, 3.506, 18.408], [1.428, 8.529, 15.758], [8.242, 8.452, 16.149], [10.317, 3.335, 23.775], [6.169, 1.579, 18.284], [4.616, 4.085, 16.661], [1.386, 3.396, 20.217], [2.625, 3.333, 23.722], [1.687, 8.424, 17.775], [5.388, 5.077, 21.957], [1.83, 5.247, 17.974], [9.437, 6.808, 19.847], [5.386, 8.578, 21.954], [10.314, 10.334, 23.77], [5.667, 6.82, 18.51], [7.872, 10.332, 23.72], [7.914, 8.582, 21.763], [5.388, 1.58, 21.952], [7.599, 10.42, 16.198], [2.622, 10.33, 23.717], [9.446, 8.172, 17.738], [6.846, 2.424, 15.261], [2.666, 1.585, 21.762], [0.91, 6.548, 15.841], [2.664, 8.584, 21.758], [4.746, 9.55, 16.622], [5.064, 10.329, 23.767], [5.062, 6.827, 23.769], [6.72, 3.437, 20.089], [8.272, 4.992, 19.612], [1.252, 10.335, 22.244], [5.432, 10.156, 18.379], [7.915, 5.081, 21.765], [10.313, 6.831, 23.771], [1.362, 10.309, 20.152], [7.87, 6.835, 23.72], [6.87, 5.066, 17.974], [6.506, 3.329, 22.245], [7.956, 1.543, 19.533], [1.256, 3.335, 22.246], [3.592, 0.169, 19.017], [4.47, 8.282, 19.159], [7.917, 1.584, 21.764], [6.891, 6.8, 20.097], [7.874, 3.332, 23.722], [2.682, 4.861, 19.698], [3.915, 8.578, 23.343], [9.165, 8.582, 23.348], [0.306, 6.699, 18.274], [6.502, 6.829, 22.246], [9.168, 5.081, 23.349], [2.621, 6.834, 23.713], [3.92, 1.578, 23.346], [1.68, 6.867, 19.986], [2.161, 1.606, 19.533], [6.503, 10.33, 22.245], [0.137, 8.584, 21.958], [3.652, 3.0, 19.211], [9.085, 10.43, 19.461], [1.645, 10.174, 14.685], [6.637, 10.213, 20.093], [9.169, 1.584, 23.349], [2.582, 8.809, 19.57], [0.138, 1.588, 21.958], [2.666, 5.079, 21.76], [1.251, 6.833, 22.242], [3.335, 8.142, 14.944], [8.612, 2.133, 17.262], [0.136, 5.083, 21.956], [9.203, 3.137, 19.526], [1.068, 2.092, 17.947], [2.388, 4.545, 15.978], [10.255, 10.499, 13.527], [2.922, 9.832, 12.892], [0.232, 3.817, 15.959], [6.046, 9.124, 12.615], [4.55, 5.358, 19.252], [10.167, 3.197, 17.563], [6.495, 2.974, 12.352], [9.248, 1.408, 14.758], [9.908, 8.834, 15.116], [9.665, 5.046, 18.039], [4.231, 7.924, 12.246], [5.128, 6.871, 16.472], [6.927, 8.501, 18.024], [9.914, 5.571, 14.463], [6.362, 5.175, 15.564], [5.693, 2.178, 13.794], [2.06, 4.595, 13.836], [6.146, 8.377, 14.678]]}, "structure_after_r2SCAN": {"cell_angstrom": [10.5, 10.5, 29.0], "elements": "O O O O O Si Si Si Si O Si Si O O O O O O O O Si Si O O Si Si O O O O Si O O Si Si O O Si O O Si Si Si Si O Si O O O O O O Si Si O O O Si O O O O O Si O O O O O Si O O Hf O Hf Hf Hf Hf O O O O O O O O O O O Hf O O O O O O O O O O O O O O Hf Hf Hf O O O O O Hf Hf Hf O O O O O Hf Hf Hf Hf Hf Hf O Hf O Hf Hf O O O O O Hf Hf O O Hf O O O O O Y Y Y O Y O Ti O O O O O O O Y Y Ti O O", "tags": "011010011110010011100101011000111100001111111011100001110000000000111001221111211121211221222121121212211212212121211212122122221122111121222112111111111111111111111", "positions_angstrom": [[1.5, 6.109, 8.56], [8.008, 9.698, 12.001], [9.823, 6.691, 12.63], [9.453, 1.032, 5.233], [1.783, 6.485, 11.663], [4.208, 8.184, 6.238], [9.647, 2.476, 6.028], [7.794, 1.364, 15.756], [0.428, 7.395, 11.734], [4.418, 10.172, 11.117], [8.182, 4.564, 9.396], [3.072, 6.487, 8.427], [7.533, 4.379, 7.93], [5.104, 0.488, 13.492], [8.498, 3.562, 5.615], [2.8, 2.696, 7.552], [2.181, 1.503, 9.805], [8.915, 4.027, 12.395], [6.981, 5.257, 13.442], [9.347, 2.106, 7.591], [7.524, 4.675, 6.343], [9.51, 2.951, 11.334], [7.769, 8.031, 7.672], [1.422, 0.927, 12.28], [6.704, 9.218, 7.702], [0.024, 6.665, 8.882], [7.194, 5.03, 10.635], [3.265, 4.152, 5.468], [8.193, 6.123, 5.959], [9.105, 8.671, 5.432], [1.836, 2.082, 11.268], [4.488, 3.505, 13.939], [9.146, 0.283, 9.705], [8.121, 0.417, 10.952], [9.963, 10.041, 5.745], [0.976, 9.902, 5.225], [5.645, 8.907, 6.517], [2.952, 1.328, 8.417], [6.641, 0.818, 10.418], [0.581, 3.112, 11.152], [7.287, 4.376, 12.151], [3.378, 6.646, 11.492], [4.418, 8.219, 15.438], [3.306, 4.076, 12.951], [8.721, 3.128, 9.937], [2.338, 2.895, 5.996], [7.689, 6.535, 15.609], [3.71, 6.642, 9.905], [9.477, 5.493, 9.251], [3.351, 7.867, 7.591], [0.69, 3.065, 5.864], [9.98, 10.101, 7.367], [4.397, 5.188, 6.106], [5.294, 0.029, 9.843], [5.928, 9.182, 9.146], [4.011, 5.334, 12.221], [5.934, 4.643, 5.903], [2.359, 10.478, 5.84], [3.961, 5.355, 7.675], [3.424, 9.337, 5.418], [2.252, 0.192, 7.472], [2.692, 1.472, 5.246], [4.458, 0.77, 8.681], [8.807, 7.499, 6.565], [10.143, 7.243, 7.428], [4.354, 6.725, 5.491], [0.016, 7.661, 10.151], [3.105, 2.923, 11.822], [9.015, 1.485, 11.854], [9.003, 0.622, 8.148], [7.481, 0.161, 7.719], [0.869, 8.805, 12.394], [3.48, 5.117, 23.116], [4.63, 3.366, 23.54], [7.904, 8.626, 19.392], [4.972, 3.514, 18.264], [1.043, 8.481, 15.568], [7.856, 8.492, 15.992], [9.88, 3.376, 23.544], [5.774, 1.62, 18.074], [4.136, 3.936, 16.511], [0.937, 3.419, 19.97], [2.188, 3.374, 23.491], [1.306, 8.45, 17.564], [4.95, 5.117, 21.727], [1.404, 5.229, 17.75], [9.005, 6.832, 19.62], [4.949, 8.619, 21.724], [9.876, 10.375, 23.539], [5.233, 6.853, 18.29], [7.434, 10.373, 23.49], [7.476, 8.623, 21.533], [4.951, 1.62, 21.722], [7.126, 10.442, 16.126], [2.185, 10.37, 23.487], [9.059, 8.272, 17.577], [6.666, 2.482, 15.186], [2.229, 1.626, 21.532], [0.279, 6.597, 15.838], [2.227, 8.624, 21.527], [4.329, 9.506, 16.396], [4.627, 10.369, 23.537], [4.624, 6.867, 23.539], [6.307, 3.47, 19.894], [7.835, 5.045, 19.398], [0.815, 10.375, 22.014], [5.049, 10.188, 18.113], [7.478, 5.121, 21.535], [9.876, 6.872, 23.54], [0.972, 10.383, 19.907], [7.433, 6.876, 23.49], [6.412, 5.055, 17.757], [6.068, 3.37, 22.015], [7.543, 1.556, 19.326], [0.818, 3.376, 22.016], [3.188, 0.224, 18.727], [4.066, 8.337, 18.945], [7.48, 1.625, 21.534], [6.455, 6.819, 19.874], [7.437, 3.373, 23.492], [2.251, 4.91, 19.488], [3.477, 8.618, 23.113], [8.728, 8.622, 23.118], [-0.091, 6.725, 17.997], [6.064, 6.869, 22.015], [8.731, 5.122, 23.119], [2.183, 6.874, 23.483], [3.483, 1.619, 23.115], [1.259, 6.904, 19.747], [1.788, 1.661, 19.287], [6.066, 10.371, 22.014], [-0.301, 8.624, 21.728], [3.277, 3.042, 19.168], [8.675, 10.452, 19.321], [1.353, 10.219, 14.654], [6.207, 10.247, 19.854], [8.731, 1.624, 23.119], [2.18, 8.862, 19.341], [-0.299, 1.628, 21.728], [2.228, 5.119, 21.53], [0.813, 6.873, 22.012], [2.946, 8.109, 14.729], [8.338, 2.006, 17.186], [-0.301, 5.123, 21.726], [8.773, 3.177, 19.333], [0.918, 2.371, 17.563], [1.899, 3.991, 16.009], [10.046, 10.464, 13.412], [2.759, 9.796, 12.933], [-0.42, 3.821, 15.772], [5.905, 9.112, 12.502], [4.103, 5.407, 19.019], [9.745, 3.256, 17.446], [6.531, 2.93, 12.22], [8.925, 1.262, 14.662], [9.515, 8.847, 14.927], [9.218, 5.076, 17.845], [4.004, 7.936, 12.217], [4.678, 6.808, 16.265], [6.511, 8.5, 17.817], [9.331, 5.624, 14.401], [5.919, 5.088, 15.41], [5.678, 2.156, 13.643], [2.07, 4.382, 13.912], [5.775, 8.343, 14.524]]}, "run_times": ["melt and quench of 2 cells with the learned potential PET-MAD, 64 runs (165 atoms): 2,120 to 9,281 s each on 4 vCPUs (AMD EPYC, Intel Xeon).", "r²SCAN relaxation, 128 runs (165 atoms): 113 to 1,138 s each on 16 vCPUs (AMD EPYC, Intel Xeon).", "HSE06 single point, 4 runs (165 atoms): 720 to 931 s each on 16 vCPUs (Intel Xeon)."]}